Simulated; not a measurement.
{"film": "amorphous In–Ga–Zn oxide (In:Ga:Zn = 1:1:4)", "defect": "one added H", "method": "Plane-wave PAW DFT in VASP 6.6.1, with the potentials In_d, Ga_d_GW, Zn, O and H, at 450 eV, in a periodic amorphous cell of about 72 metal atoms, made self-consistent at the one k-point (¼, ¼, ¼). Each run begins with a rough one in PBEsol, which in a charged cell gives a BRMIX warning, as it starts from neutral atoms. Every run is a single point at a structure that r²SCAN relaxed in our DFT code, in a cell that a learned potential had quenched. A defect's structure is a minimum from a search about one site. It needn't be the lowest there, nor its charge the stable one. The cell has one defect for about 100 O, and a uniform background cancels any charge. Its O are matched to the perfect film's by the least movement, which also names any vacant site, and a distance from the defect is from the nearest of that site and its H. r²SCAN and LAK are meta-GGAs, and HSE06 is a screened hybrid. A quadrupole coupling, as NMR sees it, is C_Q = eQV_zz/h, where V_zz is the largest principal value in size of the electric field gradient at the nucleus, with the atoms at rest and no spin. η is that tensor's asymmetry, from 0 to 1, and near 1 the sign of C_Q means little. Q is 2.85783 for ²H, −25.58 for ¹⁷O, 772 for ¹¹⁵In, 107 for ⁷¹Ga and 122 for ⁶⁷Zn, in mb (Pyykkö, Mol. Phys. 116, 1328, 2018), the last good to 8%. The cores are frozen, so their polarisation is left out. The atoms described are any H, any hydroxyl's O, the nearest metal to any H on metal and, where electrons are trapped, the nearby metal or pair of metals whose spheres gain most s electrons in r²SCAN. Beside an H, those must also match the metals that hold the electrons in our DFT code. If that leaves no O or no metal, the most changed one is added, which is that within 4 Å whose 1s level the defect moves most, up or down. In, Ga and Zn count as bonded to O within 2.65, 2.35 and 2.5 Å, and to H within 2.45, 2.2 and 2.25, and H to O within 1.3.", "film's_making": "The film is modelled by 6 cubic, periodic and stoichiometric cells of 156 atoms, with no surface and no hydrogen of their own. A learned potential cooled each from a melt, at 10 K/ps from 1,900 to 700 K, at no pressure. 2 more of this film's cells were dropped for beginning to crystallise. r²SCAN relaxed the cells to zero pressure, though a cube keeps a shear stress of about 1 GPa, and aged them: it put a vacancy (neutral, and +2) or a proton at each O, or a hydride beside each metal atom, relaxed, undid that and relaxed again, and kept any form that was over 0.04 eV lower with no O–O or metal–metal bond. A wider search can still find lower ones. A sputtered or ALD film isn't made so, and its structure may differ.", "known_errors": "Against PySCF's r²SCAN with all electrons in 11 small molecules, the gradients at In, Ga and Zn were on average 10 to 12% too small with the usual potentials, and 2 to 4% with semicore ones, which free the next s and p shells. With either they were about 4% too small at O, and 3% too large at H. In four cells of amorphous InGaZnO₄, semicore potentials raised In's by 10%, Ga's by 9% and Zn's by 4%. No value here is corrected for that. In five defects' cells with the usual potentials, a cutoff of 600 eV or four k-points moved an element's in r²SCAN by under 1% on average. No larger cell was tried, and no second code has repeated a film.", "lab_check": "Against seven measured couplings of Zn, Ga and O in crystalline oxides and hydroxides, r²SCAN's median miss was 20%, which misses our bar of 15%, LAK's 20% and HSE06's 18%. r²SCAN's were 20 to 26% too small at three Ga, 43% at the one Zn, and up to 17% too large at three O. With semicore potentials, which we tried afterwards, its median miss was 18%. We found none at In or H, or in a film.", "series": "Quadrupole couplings: added H atoms in amorphous In–Ga–Zn oxide (In:Ga:Zn = 1:1:4)", "cell": {"name": "cell 3, site 113", "atoms_with_no_defect": "In12 Ga12 Zn48 O84", "side_Å": 12.46, "film's_density_g/cm³": 5.7}, "charge": "−1", "hydrogen_is": "H on metal", "atoms_within_4_Å_of_the_defect_or_described_below,_by_their_numbers_in_this_cell,_xyz_in_Å": "H 156: 0.00 0.00 0.00; Ga 13: -0.75 0.64 1.22; Zn 41: 2.10 0.73 1.36; O 82: 2.36 -0.97 0.55; O 133: -1.40 -1.98 -0.98; O 108: -1.15 2.40 0.55; O 113: 0.44 0.96 2.58; O 125: -2.39 -0.17 1.54; Zn 57: -1.88 -2.01 0.89; Zn 61: -1.80 2.00 -1.25; Zn 25: 2.57 -0.69 -1.45; Zn 54: 1.29 -2.37 1.39; O 129: -1.67 0.66 -2.60; O 87: -0.38 -2.18 2.34; O 117: 1.31 -1.95 -2.34; Ga 18: 0.06 -2.99 -1.50; Ga 17: -2.10 -1.15 -2.49; O 72: 2.02 2.69 0.91; O 134: 0.73 3.15 -1.51; O 112: 0.81 -3.78 0.00; O 151: 2.98 1.19 -2.16; Zn 42: 2.63 2.74 -1.01; In 7: 0.37 3.90 0.38; O 118: -3.61 1.65 -0.34", "about_this_form": ["This form came from a search for H on metal, which usually isn't the lowest at this charge: in r²SCAN a hydroxyl beside a metal–metal bond is often lower."], "nuclei": [{"nucleus": "²H of atom 156", "is": "an H on metal", "neighbours_(and_how_many_O_each_metal_has)": "Ga at 1.56 Å (3 O); nearest O at 2.61 and 2.61 Å", "C_Q_MHz": {"r²SCAN": 0.072, "LAK": 0.075, "HSE06": 0.073}, "η": {"r²SCAN": 0.0, "LAK": 0.0, "HSE06": 0.0}}, {"nucleus": "¹⁷O of atom 113", "is": "the most changed O within 4 Å", "neighbours_(and_how_many_O_each_metal_has)": "Ga at 1.83 Å (3 O), Zn at 1.99 Å (5 O), Zn at 2.07 Å (4 O), Zn at 2.14 Å (5 O)", "from_the_defect_Å": 2.78, "in_the_perfect_film": "Ga at 1.78 Å (4 O), Zn at 1.96 Å (4 O), Zn at 2.04 Å (4 O), Zn at 2.38 Å (5 O)", "moved_from_there_Å": 0.41, "in_the_perfect_film_in_r²SCAN": {"C_Q_MHz": -4.48, "η": 0.64}, "C_Q_MHz": {"r²SCAN": -3.77, "LAK": -3.64, "HSE06": -3.89}, "η": {"r²SCAN": 0.61, "LAK": 0.6, "HSE06": 0.62}}, {"nucleus": "⁷¹Ga of atom 13", "is": "the nearest metal to an H on metal", "neighbours": "O at 1.83, 1.86 and 1.92 Å; H at 1.56 Å; nearest metal Zn at 2.85 Å", "from_the_defect_Å": 1.56, "in_the_perfect_film": "O at 1.78, 1.82, 1.89 and 1.92 Å; nearest metal In at 2.88 Å", "moved_from_there_Å": 0.88, "in_the_perfect_film_in_r²SCAN": {"C_Q_MHz": -23.1, "η": 0.85}, "C_Q_MHz": {"r²SCAN": 21.8, "LAK": 22.0, "HSE06": 22.5}, "η": {"r²SCAN": 0.67, "LAK": 0.66, "HSE06": 0.64}}], "other_atoms_within_4_Å": {"columns": "the atom (and its neighbours), its distance from the defect in Å, C_Q in MHz in the perfect film in r²SCAN, the same here in r²SCAN, LAK and HSE06, and η here in r²SCAN", "rows": ["Zn 41 (4 O) 2.61 -24.8 -23.4 -23.8 -24.6 0.33", "O 82 (Zn4) 2.61 -2.68 2.83 2.69 2.89 0.97", "O 133 (Ga2Zn) 2.61 5.49 6.02 5.64 6.20 0.29", "O 108 (In2GaZn) 2.72 -2.29 -1.62 -1.59 -1.68 0.48", "O 125 (GaZn3) 2.85 2.72 3.45 3.26 3.61 0.64", "Zn 57 (4 O) 2.89 12.4 14.6 15.0 14.9 0.28", "Zn 61 (4 O) 2.97 -25.5 -22.7 -23.0 -23.5 0.45", "Zn 25 (4 O) 3.03 13.0 13.4 13.7 13.7 0.71", "Zn 54 (4 O) 3.03 -18.2 -18.3 -18.6 -19.1 0.33", "O 129 (Ga2Zn) 3.16 5.49 5.64 5.22 5.87 0.34", "O 87 (Zn4) 3.22 2.57 2.38 -2.34 2.41 0.98", "O 117 (InGaZn) 3.32 5.18 5.30 4.90 5.53 0.42", "Ga 18 (4 O) 3.34 -9.1 -8.8 -8.8 -9.1 0.68", "Ga 17 (4 O) 3.45 -9.9 -9.3 -9.2 -9.6 0.60", "O 72 (InZn3) 3.48 -2.97 3.42 3.27 3.52 0.70", "O 134 (InZn2) 3.57 3.56 -3.25 -2.97 -3.47 0.71", "O 112 (GaZn3) 3.86 -2.65 -2.57 -2.46 -2.69 0.98", "O 151 (Zn4) 3.87 4.09 3.90 3.76 3.99 0.69", "Zn 42 (4 O) 3.93 21.3 20.0 20.4 20.6 0.66", "In 7 (5 O) 3.93 244 247 245 264 0.92", "O 118 (In2Zn2) 3.98 -3.50 -3.70 -3.50 -3.93 0.54"]}, "run_times": ["r²SCAN ground state, with core levels and field gradients, in VASP, 2 runs (156 to 157 atoms): 456 to 600 s each on 16 vCPUs (AMD EPYC).", "LAK ground state, with core levels and field gradients, in VASP (157 atoms): 669 s on 16 vCPUs (AMD EPYC).", "HSE06 ground state, with core levels and field gradients, in VASP (157 atoms): 3,588 s on 16 vCPUs (AMD EPYC)."]}